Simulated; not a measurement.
{"material": "amorphous Zr₀.₆Pr₀.₄O₁.₈ on monolayer WSe₂", "family": "amorphous insulators on monolayer channels", "design": {"channel": "WSe2", "host": "Zr", "guest": "Pr", "share": 0.4, "nitrogen": 0}, "what": "one periodic stack of amorphous Zr₀.₆Pr₀.₄O₁.₈ and monolayer WSe₂, with two interfaces", "formula": "Pr16W12Zr24H8O76Se24", "method": "A stack is periodic, with one perfect trigonal prismatic sheet of 12 formula units between the two faces of a film of the insulator. The film was melted and quenched alone by the learned potential PET-MAD, with every mass set to 25 u, and four hydrogens on each face, which extra anions balance (two H₂O in an oxide). Restraints kept it within 21 Å, the anions apart, and each hydrogen on an anion near its face. That potential, with D3's dispersion, laid the sheet on the film and set the stack's height. Then r²SCAN+rVV10 relaxed its atoms for up to about eight steps at Γ, and r²SCAN at one other k-point lined up the sheet and the film's middle by the potentials at their atoms. The insulator's edges are medians over 6 cells of the glass alone, which PET-MAD quenched and r²SCAN relaxed. They are from PBE0 with 1/ε∞ of exact exchange, in one snapshot of PET-MAD's zero-point and 300 K vibrations. The sheet is cut from the 2H crystal, as r²SCAN+rVV10 relaxes that. Its edges are the free sheet's in HSE06, each moved as spin–orbit coupling moves r²SCAN's. The code is our DFT code, but for the crystal, the spin–orbit shifts and the glass's ε∞, which are VASP's.", "check_against_measurements": {"summary": "This method failed its check, against 20 barriers for holes by photoemission on MoS₂ and WS₂ of one or more layers. A change of insulator was 1.31 eV off (root mean square), where 0.5 was allowed and predicting no change gives 1.28. The values were 1.0 eV off, and the worst, one each of TiO₂ and ZnO, 2.5 eV. Three changes of channel on silica were 0.95 eV off, against 0.57. Six conduction edges by internal photoemission were from 0.4 eV too low to 1.4 eV too high. These figures are from before hydrogen was tethered to the anions in the melt. The channel's gap, which the barrier for electrons subtracts, is unchecked, as are the density, the permittivity and the bonds.", "properties": {}}, "known_limit": "Where our DFT code holds a lanthanide's 4f shell in the core, it uses pslibrary's PAW files with an added f projector. That projector was set by agreement with VASP, so a repeat in VASP isn't wholly independent.", "caveats": ["The barriers rest on the dipoles of the film's faces, which the potential and the assumed amount of hydrogen set, and the standard errors leave that out. The potential feels no long-range field, and nothing keeps a film unpolarised. So a stack's barriers are for the film's middle, between faces whose own can differ by 2 eV. An insulator that is grown on a sheet may meet it quite differently, and its screening of the sheet's gap isn't included.", "A stack has a gap if r²SCAN gives it over 0.3 eV at its one k-point. The others are averaged in, and the mean is unsound if they are the majority.", "The learned potential treated Pr as La. DFT has Pr with its 4f shell in the core, so the edges leave out any 4f levels.", "By our own rule, a cell is partly crystallised if its cations' strongest Bragg peak is over half a perfect crystal's. Glassy ones have 0.15 to 0.4 of it, and some lie between.", "The hybrid's gaps of these glasses can miss those of real films by about 2 eV either way. Silica's is 9.9 eV against a measured 8.9 (Afanas'ev and Stesmans, 2000).", "The quick quench leaves defects in some films, such as molecules of water, or silicon with under four anions."], "this_stack": {"electron_barrier_ev": 2.047, "hole_barrier_ev": 1.805, "r2scan_gap_at_one_k_point_ev": 2.28}, "mean_of_all_stacks": {"electron_barrier_ev": 2.228, "hole_barrier_ev": 1.626, "percent_with_a_gap": 100.0}, "partly_crystallised": false, "strongest_bragg_peak_of_the_cations": 0.214, "closest_pair_across_without_hydrogen": {"atoms": "Se–O", "angstrom": 3.15}, "hydrogens_on_no_anion": 0, "oxygens_with_two_or_more_hydrogens": 1, "quench_ps": 15.0, "structure_from_learned_potential": {"lattice_angstrom": [[11.424, 0.0, 0.0], [-5.712, 9.894, 0.0], [0.0, 0.0, 25.049]], "sites_fractional": [["W", 0.1667, 0.6659, 0.0526], ["Se", 0.8349, 0.3334, 0.9857], ["Se", 0.8339, 0.3332, 0.1195], ["W", 0.3322, 0.9976, 0.0528], ["Se", 0.0003, 0.665, 0.9855], ["Se", 0.9998, 0.6656, 0.1189], ["W", 0.1672, 0.1657, 0.0529], ["Se", 0.8337, 0.832, 0.9858], ["Se", 0.8339, 0.8323, 0.1188], ["W", 0.333, 0.4984, 0.0531], ["Se", 0.9995, 0.1662, 0.9873], ["Se", 0.0, 0.1653, 0.1188], ["W", 0.5007, 0.8331, 0.0526], ["Se", 0.1672, 0.4996, 0.9868], ["Se", 0.1669, 0.4997, 0.1192], ["W", 0.5014, 0.3353, 0.053], ["Se", 0.166, 0.998, 0.9866], ["Se", 0.1661, 0.9984, 0.1193], ["W", 0.6684, 0.6652, 0.0524], ["Se", 0.3336, 0.3326, 0.9868], ["Se", 0.3333, 0.332, 0.1195], ["W", 0.8326, 0.998, 0.0525], ["Se", 0.5006, 0.6645, 0.9873], ["Se", 0.5011, 0.666, 0.1188], ["W", 0.6702, 0.1666, 0.0527], ["Se", 0.3337, 0.8327, 0.9862], ["Se", 0.3337, 0.8325, 0.119], ["W", 0.8333, 0.499, 0.0523], ["Se", 0.5024, 0.1676, 0.9883], ["Se", 0.5006, 0.1658, 0.1178], ["W", 0.9993, 0.8313, 0.0523], ["Se", 0.6671, 0.4987, 0.9852], ["Se", 0.6678, 0.4998, 0.1193], ["W", 0.0002, 0.3336, 0.0529], ["Se", 0.6669, 0.9988, 0.9856], ["Se", 0.6671, 0.9989, 0.1191], ["O", 0.7258, 0.2933, 0.6435], ["Zr", 0.1763, 0.0043, 0.8397], ["Pr", 0.7015, 0.2081, 0.3538], ["O", 0.1423, 0.0745, 0.6192], ["O", 0.5011, 0.6205, 0.7378], ["O", 0.2023, 0.1362, 0.7837], ["O", 0.4933, 0.3278, 0.7174], ["O", 0.3001, 0.6454, 0.5772], ["O", 0.1005, 0.5316, 0.5045], ["O", 0.5927, 0.8414, 0.7967], ["Zr", 0.1897, 0.9187, 0.6071], ["O", 0.3994, 0.4271, 0.8221], ["Zr", 0.9823, 0.1459, 0.4397], ["O", 0.4286, 0.4386, 0.382], ["O", 0.4769, 0.2495, 0.5771], ["Zr", 0.2214, 0.8096, 0.7286], ["Zr", 0.4411, 0.8665, 0.4033], ["O", 0.7243, 0.4956, 0.5117], ["O", 0.8414, 0.9423, 0.4471], ["Zr", 0.5563, 0.5144, 0.6862], ["Pr", 0.8249, 0.16, 0.592], ["Zr", 0.094, 0.6025, 0.5802], ["O", 0.9122, 0.036, 0.3503], ["O", 0.1435, 0.2622, 0.3869], ["Zr", 0.0236, 0.2571, 0.3208], ["O", 0.8923, 0.5296, 0.5857], ["O", 0.3708, 0.4164, 0.6494], ["Zr", 0.8589, 0.6048, 0.3623], ["O", 0.7246, 0.0778, 0.7406], ["Zr", 0.3077, 0.2331, 0.3982], ["Pr", 0.8901, 0.5361, 0.6815], ["Pr", 0.4831, 0.9628, 0.8236], ["O", 0.1922, 0.9593, 0.265], ["O", 0.7605, 0.422, 0.3953], ["O", 0.8595, 0.2468, 0.2913], ["O", 0.0979, 0.1667, 0.275], ["Zr", 0.7647, 0.8356, 0.364], ["Zr", 0.4868, 0.8388, 0.5916], ["O", 0.419, 0.2561, 0.4637], ["Zr", 0.9319, 0.9561, 0.6513], ["O", 0.5728, 0.7787, 0.4061], ["O", 0.9859, 0.5848, 0.3043], ["Zr", 0.1896, 0.3059, 0.8179], ["Pr", 0.5694, 0.5103, 0.4588], ["O", 0.3882, 0.9398, 0.5936], ["Pr", 0.2642, 0.5408, 0.6771], ["O", 0.1516, 0.1598, 0.8799], ["Pr", 0.2578, 0.2079, 0.6948], ["Pr", 0.2751, 0.2366, 0.5427], ["O", 0.0235, 0.6582, 0.4051], ["O", 0.7588, 0.6744, 0.406], ["O", 0.3264, 0.9272, 0.4406], ["O", 0.6436, 0.9834, 0.545], ["O", 0.4988, 0.1394, 0.2476], ["O", 0.4981, 0.7268, 0.6515], ["Pr", 0.1253, 0.8985, 0.4606], ["Pr", 0.5828, 0.3722, 0.8076], ["O", 0.2522, 0.8974, 0.8032], ["O", 0.6846, 0.5416, 0.6259], ["Zr", 0.3654, 0.0417, 0.3068], ["Pr", 0.882, 0.3926, 0.4717], ["O", 0.1874, 0.4627, 0.8607], ["Zr", 0.0634, 0.9909, 0.3059], ["O", 0.2118, 0.633, 0.7525], ["Zr", 0.3004, 0.5954, 0.4962], ["O", 0.9888, 0.8548, 0.8413], ["O", 0.9124, 0.3899, 0.7406], ["Pr", 0.5413, 0.12, 0.6927], ["Zr", 0.8546, 0.6867, 0.8012], ["Zr", 0.1495, 0.6141, 0.355], ["O", 0.9635, 0.1466, 0.6719], ["O", 0.4038, 0.7064, 0.8708], ["O", 0.7165, 0.2524, 0.5324], ["O", 0.3088, 0.7695, 0.3298], ["O", 0.6237, 0.9866, 0.6472], ["O", 0.2548, 0.023, 0.5337], ["O", 0.0775, 0.7706, 0.545], ["O", 0.6112, 0.0235, 0.438], ["O", 0.4334, 0.8946, 0.7325], ["Zr", 0.5102, 0.6432, 0.8179], ["Zr", 0.6595, 0.8781, 0.4829], ["O", 0.8441, 0.9354, 0.5848], ["O", 0.7314, 0.3784, 0.2729], ["O", 0.2878, 0.6349, 0.4148], ["O", 0.1623, 0.7302, 0.6495], ["O", 0.1392, 0.1179, 0.4653], ["O", 0.9079, 0.7979, 0.3245], ["Pr", 0.0341, 0.5122, 0.8135], ["O", 0.9781, 0.8089, 0.6374], ["O", 0.1729, 0.3409, 0.7389], ["O", 0.8384, 0.526, 0.8353], ["O", 0.1876, 0.0258, 0.368], ["O", 0.368, 0.0808, 0.8764], ["Zr", 0.6139, 0.8624, 0.7142], ["O", 0.6711, 0.6391, 0.8373], ["O", 0.7225, 0.5541, 0.7396], ["O", 0.5581, 0.1707, 0.7864], ["Zr", 0.9159, 0.2184, 0.7398], ["O", 0.0559, 0.4543, 0.6321], ["O", 0.4444, 0.7946, 0.4976], ["O", 0.6328, 0.74, 0.3077], ["O", 0.7841, 0.8539, 0.706], ["Pr", 0.8301, 0.7087, 0.5607], ["O", 0.9143, 0.2674, 0.3997], ["O", 0.01, 0.6962, 0.753], ["O", 0.9868, 0.2547, 0.8141], ["O", 0.1631, 0.4673, 0.3184], ["O", 0.6438, 0.711, 0.5145], ["O", 0.5027, 0.002, 0.3423], ["O", 0.9486, 0.2197, 0.5064], ["O", 0.4331, 0.2126, 0.3442], ["O", 0.3516, 0.4569, 0.5003], ["Pr", 0.482, 0.0779, 0.5101], ["Pr", 0.4258, 0.597, 0.3344], ["Zr", 0.6746, 0.3735, 0.58], ["O", 0.2759, 0.9938, 0.6857], ["H", 0.7894, 0.3377, 0.266], ["H", 0.6443, 0.3147, 0.2566], ["H", 0.4898, 0.1205, 0.2098], ["H", 0.958, 0.5408, 0.2702], ["H", 0.3892, 0.1185, 0.9119], ["H", 0.2684, 0.5467, 0.8717], ["H", 0.4243, 0.7136, 0.9086], ["H", 0.0992, 0.1529, 0.9112]]}, "structure_after_r2scan": {"lattice_angstrom": [[11.424, 0.0, 0.0], [-5.712, 9.894, 0.0], [0.0, 0.0, 25.049]], "sites_fractional": [["W", 0.1474, 0.6794, 0.0752], ["Se", 0.814, 0.3466, 0.0079], ["Se", 0.8135, 0.3457, 0.1417], ["W", 0.312, 0.0113, 0.0746], ["Se", 0.9806, 0.6793, 0.0084], ["Se", 0.9801, 0.6794, 0.1417], ["W", 0.1471, 0.1796, 0.0745], ["Se", 0.8137, 0.8459, 0.0081], ["Se", 0.8142, 0.8468, 0.142], ["W", 0.3131, 0.5122, 0.0751], ["Se", 0.9801, 0.1795, 0.0079], ["Se", 0.9804, 0.1795, 0.1414], ["W", 0.4802, 0.8467, 0.0752], ["Se", 0.1472, 0.5132, 0.0083], ["Se", 0.1464, 0.5121, 0.142], ["W", 0.4803, 0.3478, 0.0746], ["Se", 0.1463, 0.012, 0.0077], ["Se", 0.1466, 0.0134, 0.1413], ["W", 0.6479, 0.6797, 0.0752], ["Se", 0.3138, 0.347, 0.0078], ["Se", 0.313, 0.3454, 0.1418], ["W", 0.8135, 0.0125, 0.0748], ["Se", 0.4805, 0.6795, 0.0089], ["Se", 0.4805, 0.6795, 0.1418], ["W", 0.648, 0.1796, 0.0746], ["Se", 0.3133, 0.845, 0.0083], ["Se", 0.3135, 0.8466, 0.1421], ["W", 0.8132, 0.5122, 0.0749], ["Se", 0.4802, 0.1798, 0.0085], ["Se", 0.4794, 0.1795, 0.1401], ["W", 0.9802, 0.8465, 0.0748], ["Se", 0.6476, 0.5136, 0.008], ["Se", 0.647, 0.5127, 0.1419], ["W", 0.9801, 0.3463, 0.0748], ["Se", 0.6467, 0.0122, 0.008], ["Se", 0.6474, 0.0135, 0.1418], ["O", 0.7377, 0.2901, 0.6359], ["Zr", 0.1843, 0.9946, 0.8338], ["Pr", 0.6886, 0.1884, 0.3476], ["O", 0.1496, 0.0755, 0.6131], ["O", 0.5062, 0.6071, 0.729], ["O", 0.2142, 0.1315, 0.7784], ["O", 0.5022, 0.3208, 0.7073], ["O", 0.3064, 0.6369, 0.568], ["O", 0.109, 0.5308, 0.4938], ["O", 0.5929, 0.8311, 0.787], ["Zr", 0.1957, 0.9169, 0.5993], ["O", 0.4067, 0.419, 0.8149], ["Zr", 0.9884, 0.141, 0.4294], ["O", 0.4388, 0.4193, 0.3741], ["O", 0.4862, 0.2425, 0.5759], ["Zr", 0.2297, 0.8041, 0.719], ["Zr", 0.4513, 0.8649, 0.3995], ["O", 0.7354, 0.4907, 0.5042], ["O", 0.857, 0.9339, 0.4389], ["Zr", 0.5618, 0.507, 0.6762], ["Pr", 0.829, 0.1561, 0.5824], ["Zr", 0.1022, 0.5986, 0.5707], ["O", 0.9035, 0.0376, 0.3429], ["O", 0.149, 0.2492, 0.3747], ["Zr", 0.0226, 0.2684, 0.3133], ["O", 0.9016, 0.5255, 0.5775], ["O", 0.3768, 0.4059, 0.6381], ["Zr", 0.8411, 0.576, 0.3506], ["O", 0.7246, 0.0712, 0.733], ["Zr", 0.3164, 0.2242, 0.3984], ["Pr", 0.8987, 0.532, 0.6721], ["Pr", 0.4847, 0.9537, 0.8142], ["O", 0.2114, 0.9876, 0.2616], ["O", 0.7503, 0.4037, 0.3904], ["O", 0.8629, 0.2721, 0.2847], ["O", 0.0818, 0.1668, 0.2654], ["Zr", 0.7636, 0.8296, 0.3517], ["Zr", 0.4925, 0.8344, 0.5822], ["O", 0.4326, 0.2577, 0.4651], ["Zr", 0.9369, 0.9547, 0.6408], ["O", 0.5828, 0.7748, 0.4009], ["O", 0.998, 0.5948, 0.2964], ["Zr", 0.1968, 0.2984, 0.8103], ["Pr", 0.5809, 0.5047, 0.452], ["O", 0.3889, 0.9297, 0.5826], ["Pr", 0.2704, 0.5309, 0.6668], ["O", 0.1645, 0.1547, 0.8757], ["Pr", 0.2674, 0.2013, 0.6886], ["Pr", 0.2919, 0.2417, 0.5399], ["O", 0.0031, 0.6269, 0.4001], ["O", 0.7435, 0.6529, 0.3886], ["O", 0.3339, 0.9246, 0.4369], ["O", 0.6506, 0.9772, 0.5361], ["O", 0.5238, 0.1634, 0.2681], ["O", 0.4997, 0.7202, 0.6433], ["Pr", 0.1313, 0.9005, 0.4554], ["Pr", 0.5939, 0.3748, 0.7958], ["O", 0.2574, 0.8908, 0.7937], ["O", 0.6957, 0.5389, 0.6178], ["Zr", 0.3543, 0.0143, 0.3142], ["Pr", 0.8862, 0.3879, 0.4621], ["O", 0.1942, 0.4595, 0.8522], ["Zr", 0.0676, 0.0026, 0.301], ["O", 0.2236, 0.6285, 0.7414], ["Zr", 0.3085, 0.5915, 0.4874], ["O", 0.9981, 0.8472, 0.8335], ["O", 0.9174, 0.3804, 0.7298], ["Pr", 0.549, 0.1177, 0.686], ["Zr", 0.8649, 0.678, 0.793], ["Zr", 0.1462, 0.6199, 0.3528], ["O", 0.9625, 0.143, 0.6613], ["O", 0.421, 0.702, 0.8673], ["O", 0.721, 0.2471, 0.5241], ["O", 0.2706, 0.8043, 0.3358], ["O", 0.6272, 0.9823, 0.638], ["O", 0.2583, 0.0229, 0.5281], ["O", 0.0799, 0.7675, 0.5358], ["O", 0.6191, 0.0257, 0.4311], ["O", 0.4398, 0.8901, 0.723], ["Zr", 0.5161, 0.6361, 0.8097], ["Zr", 0.6759, 0.8728, 0.476], ["O", 0.8508, 0.9292, 0.5734], ["O", 0.7416, 0.4225, 0.2781], ["O", 0.3049, 0.639, 0.4034], ["O", 0.1667, 0.7242, 0.6403], ["O", 0.1519, 0.1246, 0.4596], ["O", 0.9169, 0.8075, 0.3164], ["Pr", 0.0432, 0.5032, 0.8006], ["O", 0.9872, 0.8087, 0.6302], ["O", 0.1824, 0.3338, 0.7309], ["O", 0.8468, 0.5168, 0.8265], ["O", 0.1888, 0.0217, 0.3641], ["O", 0.3518, 0.025, 0.8814], ["Zr", 0.6172, 0.8577, 0.7048], ["O", 0.6791, 0.6325, 0.8263], ["O", 0.7321, 0.5471, 0.73], ["O", 0.5567, 0.1634, 0.7809], ["Zr", 0.9172, 0.208, 0.7311], ["O", 0.0639, 0.4483, 0.621], ["O", 0.4567, 0.788, 0.4902], ["O", 0.6244, 0.732, 0.2986], ["O", 0.7899, 0.8538, 0.6958], ["Pr", 0.8407, 0.7019, 0.5535], ["O", 0.9241, 0.269, 0.3905], ["O", 0.0198, 0.6884, 0.7447], ["O", 0.9941, 0.2488, 0.8051], ["O", 0.1736, 0.4793, 0.3127], ["O", 0.6567, 0.7045, 0.5061], ["O", 0.5135, 0.969, 0.3315], ["O", 0.9483, 0.2118, 0.4961], ["O", 0.4476, 0.1724, 0.3627], ["O", 0.3594, 0.4531, 0.4909], ["Pr", 0.4869, 0.0772, 0.5032], ["Pr", 0.4219, 0.5804, 0.3336], ["Zr", 0.6841, 0.3677, 0.5725], ["O", 0.2869, 0.9914, 0.6768], ["H", 0.7968, 0.3771, 0.2714], ["H", 0.6476, 0.3515, 0.271], ["H", 0.5281, 0.1374, 0.2317], ["H", 0.9907, 0.5704, 0.2594], ["H", 0.3768, 0.0737, 0.9147], ["H", 0.2734, 0.5418, 0.8652], ["H", 0.4344, 0.7029, 0.9054], ["H", 0.1095, 0.1486, 0.906]]}, "definitions": "The barrier for holes is the channel's valence edge less the insulator's, and that for electrons is the insulator's conduction edge less the channel's. By our own rule, the glass's valence edge passes over one filled level for every 20 anions, which in oxides usually puts it 0.2 to 0.7 eV under the highest, and with nitrogen can put it further. Its conduction edge passes over up to as many empty levels that are spread over fewer than ten atoms.", "run_times": ["r²SCAN and HSE06 on the channel in our DFT code, 2 runs (3 to 12 atoms): 24 to 45 s each on 16 vCPUs (AMD EPYC, Intel Xeon).", "melt, quench and vibrations of the glass with PET-MAD, 6 runs (98 atoms): 1,494 to 2,670 s each on 4 vCPUs (AMD EPYC).", "r²SCAN relaxation of the glass in our DFT code, 6 runs (98 atoms): 124 to 771 s each on 16 vCPUs (AMD EPYC, Intel Xeon).", "levels of the glass in our DFT code, once with HSE06 and twice with dielectric-dependent PBE0, 6 runs (98 atoms): 216 to 422 s each on 16 vCPUs (AMD EPYC, Intel Xeon).", "melt and quench of the film with PET-MAD, 16 runs (124 atoms): 1,286 to 2,872 s each on 4 vCPUs (AMD EPYC, Intel Xeon).", "relaxation of the sheet on the film with PET-MAD and D3, 16 runs (160 atoms): 384 to 839 s each on 4 vCPUs (AMD EPYC).", "r²SCAN+rVV10 relaxation of the stack in our DFT code, 16 runs (160 atoms): 88 to 340 s each on 16 vCPUs (AMD EPYC, Intel Xeon)."]}